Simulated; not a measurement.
{"formula": "LaYNiPd", "space_group": "Amm2", "property": "surface energy and work function", "of": {"face": "(0 1 1)", "terminations": ["La, with Ni at 0.99 Å beneath it as cut", "Y, with Pd at 1.04 Å beneath it as cut"]}, "method": {"name": "r²SCAN on a slab", "program": "dft", "known_error": "In our r²SCAN tests, work functions were 0.2 eV too low on average and up to 0.7 (37 faces of 16 crystals), and five elements' mean surface energies within 21% of measurement; compounds' are untested."}, "notes": ["The slab has no spin, so any moment that Ni would take up at the face is left out.", "The surface stress is rough: in our test on one face of a metal, it went from 0.8 to 1.9 N/m with the mesh and the thickness.", "The cut breaks 15.9 La–Y (3.67 to 3.77 Å), 7.9 La–Pd (3.06 Å), 7.9 Y–Ni (3.03 Å), 4.0 La–La (3.84 Å), 4.0 La–Ni (3.02 Å) and 4.0 Y–Pd (2.91 Å) bonds per nm², for the two new faces together.", "The slab's two sides differ, so its energy and stress are their means, and any pair of numbers is in the order of the terminations.", "The slab is bare and stoichiometric. A learned potential (PET-OMat) chose its cut and starting positions, from which r²SCAN relaxed it, with its middle held. A reconstruction may have been missed, and no other thickness was tried."], "structure": {"cell": {"a": 4.566, "b": 3.838, "c": 10.358}, "sites": [["La", "2a", 0, 0, 0], ["Y", "2b", 0.5, 0, 0.277], ["Ni", "2a", 0, 0, 0.7257], ["Pd", "2b", 0.5, 0, 0.5662]], "relaxed_in": "r²SCAN", "starting_structure": "a calculated one from the Alexandria database", "slab": {"atoms": 16, "thickness_A": 14.4, "surface_cell": {"a": 4.57, "b": 5.52, "gamma": 90.0}}}, "values": {"mean_surface_energy_J_per_m2": 1.2, "work_function_eV": [2.16, 2.58], "mean_tensile_surface_stress_averaged_over_directions_N_per_m": 1.6, "outer_atoms_move_out_from_slab_middle_A": [{"La": -0.11}, {"Y": -0.21}]}, "ground_state": {"method": "r²SCAN", "program": "dft", "energy_above_hull_meV_per_atom": 41, "magnetic_order": "none"}, "notes_on_the_results": {"notes": ["Another cut of this face gives 1.22 J/m², as the mean of its two sides."]}, "run_times": {"this_property": ["The learned potential PET-OMat, first guess at the structure, which DFT may not use (4 atoms): 8 s on 4 vCPUs (AMD EPYC).", "The learned potential PET-OMat, screening and relaxations of candidate slabs, 3 runs (at most 112 atoms): from 21 s (1 face) to 2.4 min (13 faces) on 16 vCPUs, summing to 3.3 min.", "r²SCAN relaxation in a fixed cell, 4 runs (cell with vacuum): from 33 s (12 atoms, 100 k-points, 4 steps) to 2.9 min (32 atoms, 32 k-points, 6 steps) on 16 vCPUs (Intel Xeon), summing to 5.5 min.", "r²SCAN single point, 6 runs: from 19 s (4 atoms, 15×15×15 k-mesh) to 2.4 min (32 atoms, 60 k-points, cell with vacuum) on 16 vCPUs (Intel Xeon), summing to 6.7 min.", "r²SCAN single point, 2 runs (4 atoms): 83 s (2,280 k-points) and 85 s (2,340 k-points) on 4 vCPUs (Intel Xeon).", "Together these used 4.3 vCPU-hours.", "These runs were for 4 cuts of its faces together."]}}